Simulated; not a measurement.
{"formula": "CoNi6Pt5", "space_group": "Immm", "property": "orbital make-up of the electronic states", "method": {"name": "r²SCAN, with Löwdin's projections of the states", "program": "our DFT code", "known_error": "In our tests on 61 crystals, our DFT code and VASP agreed within 0.05 eV on a centre and 1 point on a share nine times in ten, but another choice of orbitals often changes a share by 10 to 60% of itself, and typically moves a centre by 0.1 eV, or by 0.3 for an early metal's d and 0.7 for a metal's p."}, "notes": ["Our DFT code projects the states on free atoms' orbitals, made orthogonal by Löwdin's method, and our own script averages over energy, so counts and shares are approximate.", "A shell's centre is the mean energy of the middle 80% of its filled states, over all its element's atoms, and its marks are the means around their 10% and 90% points. Its count includes its share of the bonds, so a formally empty shell has one too.", "Energies are from the Fermi level, and states are counted down to −12 eV. A shell may have gaps between its marks, so its centre is a mean and needn't be a level. Weight in a distant band can pull a mark far out, and the centre too.", "Densities of states are of both spins, and are converged to about 5%, except beside narrow peaks and in dips. Those at the Fermi level are averaged over about 0.1 eV, so beside a steep edge they take in its tail.", "The rest of the states lies in shells that aren't named, such as most elements' outer s, or in no orbital, as between the atoms. Most metals' empty p shells aren't projected on, so their neighbours' counts and shares take in part of that weight.", "These states are calculated without spin–orbit coupling, which would split Pt 5d.", "The remaining notes are on the crystal's structure and ground state.", "r²SCAN puts the magnetic metals Cr, Fe and Co too low in energy beside many of their compounds, so one that has been made can seem unstable, most of all where that element is among its competing phases.", "r²SCAN can give a metal moments that are too large, or that the real one lacks, and can choose the wrong order."], "values": {"filled_shells": {"Co 3d": {"electrons_per_atom": 7.6, "centre_eV": -2.78, "lower_mark_eV": -5.0, "upper_mark_eV": -0.7}, "Ni 3d": {"electrons_per_atom": 8.7, "centre_eV": -2.12, "lower_mark_eV": -4.4, "upper_mark_eV": -0.6}, "Pt 5d": {"electrons_per_atom": 9.0, "centre_eV": -3.79, "lower_mark_eV": -6.0, "upper_mark_eV": -1.0}}, "states_at_the_fermi_level_per_eV_per_atom": 1.18, "mean_states_per_eV_per_atom_in_ranges_from_the_fermi_level": {"−1.5 to 0 eV": 1.61, "−0.3 to 0 eV": 1.08, "0 to 0.3 eV": 1.02, "0 to 1.5 eV": 0.69}, "shares_at_the_fermi_level_percent": {"Ni 3d": 62, "Pt 5d": 21, "Co 3d": 9, "the rest": 8}, "states_at_the_fermi_level_per_eV_per_atom_of_its_element": {"Co 3d": 1.23, "Ni 3d": 1.46, "Pt 5d": 0.6}}, "structure": {"cell": {"a": 3.761, "b": 7.208, "c": 11.299}, "sites": [["Co", "2a", 0, 0, 0], ["Ni", "4h", 0, 0.254, 0.5], ["Ni", "8l", 0, 0.2472, 0.1643], ["Pt", "2d", 0.5, 0, 0.5], ["Pt", "4i", 0, 0, 0.3322], ["Pt", "4j", 0.5, 0, 0.1594]], "relaxed_in": "r²SCAN", "starting_structure": "a calculated one from the Alexandria database"}, "ground_state": {"method": "r²SCAN", "program": "our DFT code", "energy_above_hull_meV_per_atom": 17, "magnetic_order": "ferromagnetic"}, "notes_on_the_results": {"notes": ["Within 1.5 eV of the Fermi level the density of states, per eV and atom and averaged over about 0.1 eV, is highest (2.27) at −1.30 eV. Within 1.5 eV of the Fermi level it is lowest (0.25) at the upper end of that range."]}, "run_times": {"this_property": ["Our DFT code, r²SCAN single point with density of states (12 atoms, 11×11×11 k-mesh, 20×20×20 k-mesh for the density of states, spin-polarised): 6.0 min on 16 vCPUs (AMD EPYC)."]}}